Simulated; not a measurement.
{"formula": "B4C", "space_group": "R-3m", "property": "the elastic constants, and the bulk, shear and Young's moduli", "method": {"name": "small strains, starting from the crystal as relaxed in r²SCAN+rVV10", "program": "our DFT code", "run_in": "r²SCAN+rVV10", "as_run": ["Our DFT code strained the relaxed crystal, in r²SCAN+rVV10."], "in_general": "The cell is strained slightly along each independent direction, its atoms are relaxed, and the elastic constants are read from the stresses, in the ground state's own method and magnetic order. The moduli are Hill's means for a dense polycrystal at 0 K. They say how a perfect crystal gives at first, and nothing of when it yields or breaks. Our DFT code, VASP or ABINIT gives the forces and stresses, and our own scripts fit the constants to them. Outside our DFT code they also relax the atoms, and they correct VASP's stress for its cutoff.", "caveats": ["This is the ideal B₁₂(CCC) structure that was first published. Real boron carbide has mostly B₁₁C icosahedra and C–B–C chains, and a model of that is calculated apart."]}, "notes": ["Our DFT code strained the relaxed crystal, in r²SCAN+rVV10."], "structure": {"cell": {"a": 5.628, "c": 12.067}, "sites": [["B", "18h", 0.108, 0.892, 0.3861], ["B", "18h", 0.1659, 0.8341, 0.1405], ["C", "3a", 0, 0, 0], ["C", "6c", 0, 0, 0.1099]], "relaxed_in": "r²SCAN+rVV10", "starting_structure": "a calculated one from the Materials Project"}, "values": {"bulk_modulus_in_GPa": 236, "shear_modulus_in_GPa": 188, "Young's_modulus_in_GPa": 445}, "notes_on_the_results": {"notes": ["Elastic constants in GPa (atoms relaxed under strains of about 1%, x along a and y in the plane of a and b): C₁₁ = 524, C₁₂ = 116, C₁₃ = 73.7, C₃₃ = 548, C₄₄ = 154, C₁₄ = 18.4.", "A polycrystal, by Hill's mean: bulk modulus 236 GPa, shear modulus 188 GPa, Young's modulus 445 GPa, Poisson's ratio 0.19."]}, "run_times": {"this_calculation": ["Our DFT code, r²SCAN+rVV10 relaxation in a fixed cell for the elastic constants, 5 runs (15 atoms, 175 k-points): from 26 s (3 steps) to 76 s (5 steps) on 16 vCPUs (Intel Xeon), summing to 3.6 min."]}}